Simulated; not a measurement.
{"formula": "RbCrGe2Cl8", "space_group": "P-3", "property": "relaxed structure and formation energy", "method": {"name": "r²SCAN+U+rVV10 (U = 1 eV on Cr)", "program": "dft", "known_error": "On oxides and halides with a U in our tests, it missed measured formation enthalpies by 0.03 eV per atom and volumes by 2% on average. Its competing phases and elements may have used any of our builds. Put on one zero, their energies agreed within 0.13 meV per atom in nine of ten, but about one magnetic run in fifty ended in another state."}, "notes": ["A learned potential took the relaxation's first steps, and DFT finished it. No distortion of lower symmetry was looked for, except any that an order of spins or orbitals brings, so the crystal may be unstable against one.", "The hull is built from a list of measured and predicted phases of these elements, in the same method. Most of those were relaxed by a learned potential and then loosely by DFT, which in a few left the potential's cell as it was.", "The energies of the metals with a U, and of O₂, F₂ and Cl₂, each have a shift that is fitted to measured formation enthalpies.", "A label such as Cl1 counts that element's sites, in the structure's order.", "The formation energy is relative to bcc Rb, Cr's fitted energy, diamond Ge and Cl₂'s fitted energy.", "Our list of phases has no other structure of this formula, so none was compared.", "In our tests on five chlorides and bromides, the gap in r²SCAN with a U was up to 1.5 eV too narrow.", "r²SCAN+U+rVV10 can choose the wrong magnetic order, or give one to a crystal that really has none."], "caution": "Some of these results are doubtful; see the notes after them.", "values": {"formation_energy_eV_per_atom": -1.285, "energy_above_hull_meV_per_atom": 37, "band_gap_eV": 2.18, "gap_is_direct": false, "least_direct_gap_eV": 2.35, "density_g_per_cm3": 3.08, "volume_Å3_per_atom": 25.43, "magnetic_order": "ferromagnetic", "kind_of_order_is_decided_in_this_method": false, "net_moment_μB_per_formula_unit": 3.0, "dimensions_of_bonding": 3, "is_polar": false, "nearest_neighbours_Å": {"Ge–Cl": 2.26, "Cr–Cl": 2.35, "Rb–Cl": 3.36}, "neighbours": {"Rb": "12 Cl (6 at 3.36 and 6 at 3.81 Å)", "Cr": "6 Cl at 2.35 Å [CrCl₆ octahedron]", "Ge": "4 Cl (1 at 2.26 and 3 at 2.69 Å) [GeCl₄, with angles of 89 and 120°]", "Cl1": "1 Ge at 2.26 Å and 3 Rb at 3.81 Å", "Cl2": "1 Cr at 2.35 Å, 1 Ge at 2.69 Å (Cr–Cl–Ge 105°) and 1 Rb at 3.36 Å"}, "lowest_mixture_of_other_formulas": [{"formula": "RbGeCl3", "space_group": "P2_1/m", "share_of_atoms": 0.417, "formation_energy_eV_per_atom": -1.498, "structure_is_from": "the Materials Project"}, {"formula": "CrCl3", "space_group": "R-3", "share_of_atoms": 0.333, "formation_energy_eV_per_atom": -1.428, "structure_is_from": "the Materials Project"}, {"formula": "GeCl4", "space_group": "P2_1/c", "share_of_atoms": 0.208, "formation_energy_eV_per_atom": -1.065, "structure_is_from": "the Materials Project"}, {"formula": "Ge", "share_of_atoms": 0.042}], "energy_above_that_mixture_meV_per_atom": 37}, "structure": {"cell": {"a": 6.525, "c": 8.274}, "sites": [["Rb", "1a", 0, 0, 0], ["Cr", "1b", 0, 0, 0.5], ["Ge", "2d", "1/3", "2/3", 0.3373], ["Cl", "2d", "1/3", "2/3", 0.0646], ["Cl", "6g", 0.073, 0.3221, 0.6664]], "relaxed_in": "r²SCAN+U+rVV10 (U = 1 eV on Cr)", "before_relaxation": {"source": "a calculated one from the Alexandria database", "space_group": "P-3", "cell": {"a": 6.776, "c": 8.642}, "sites": [["Rb", "1a", 0, 0, 0], ["Cr", "1b", 0, 0, 0.5], ["Ge", "2d", "1/3", "2/3", 0.3451], ["Cl", "2d", "1/3", "2/3", 0.0811], ["Cl", "6g", 0.051, 0.3055, 0.6594]]}}, "notes_on_the_results": {"notes": ["Another state ties with parallel spins, which are shown by convention.", "The lowest orders that were compared lie within 1 meV per magnetic atom of each other, so in this method the crystal would order only below about 10 K, if at all, unless other pairs of spins couple more strongly.", "Through its 6 Cl, Cr shares corners with 6 Ge. Through its 4 Cl, Ge shares corners with 3 Cr. That count leaves out Rb.", "The magnetic order is undecided, since the lowest states are too close to rank with confidence.", "The gap depends on the order: in r²SCAN+U+rVV10 and on the same k-points, another state, with opposed spins and no net moment, has a gap that is 0.11 eV wider.", "Occupations of the d shells' natural orbitals, out of 1 for each spin, with U = 1 eV on Cr: Cr, majority 0.99 × 3, 0.37 × 2 and minority 0.26 × 2, 0.09, 0.08 × 2.", "The band gap is indirect, from A to M. Both edges of the gap belong to the majority spin. The least direct gap within one spin lies at a point near k = (0.3, −0.24, 0.46). Here k is in the reciprocal axes of the conventional cell."]}, "run_times": {"relaxation_and_ground_state": ["The learned potential PET-OMat, first guess at the structure, which DFT may not use (12 atoms): 9 s on 4 vCPUs (AMD EPYC).", "r²SCAN+U+rVV10 single point, 6 runs: from 7 s (12 atoms, 18 k-points, light settings) to 25 s (24 atoms, 9 k-points, spin-polarised, light settings) on 4 vCPUs (Intel Xeon), summing to 88 s.", "r²SCAN+U+rVV10 single point, 2 runs (24 atoms, spin-polarised, light settings): 12 s (12 k-points) and 14 s (18 k-points) on 16 vCPUs (Intel Xeon).", "r²SCAN+U+rVV10 relaxation, 4 runs (spin-polarised): from 12 s (12 atoms, 150 k-points, 2 steps) to 32 s (24 atoms, 72 k-points, 2 steps) on 16 vCPUs (Intel Xeon), summing to 75 s.", "r²SCAN+U+rVV10 single point with band energies, 3 runs (12 atoms, 144 k-points, spin-polarised): from 9 s (bands at 15 k-points) to 21 s (bands at 26 k-points) on 16 vCPUs (Intel Xeon), summing to 50 s.", "Together these used 47 vCPU-minutes."]}}